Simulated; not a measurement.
{"formula": "Cu2FeInTe4", "space_group": "I-4", "property": "altermagnetism and spin splitting", "method": {"name": "r²SCAN+rVV10", "program": "dft", "known_error": "Its classing of a given order agreed with a second analysis for all 137 antiferromagnets in our tests, so it is as sure as the calculated order and structure."}, "notes": ["These values belong to the calculated collinear order, which may well not be the real one, and another order would have others.", "In the calculated order, spins are opposed in half of the Fe–Fe pairs at 6.07 Å and in half at 7.43 Å. The real crystal's pattern can be another.", "The values leave out spin–orbit coupling.", "The remaining notes are on the crystal's structure and ground state.", "r²SCAN+rVV10 can choose the wrong magnetic order, or give one to a crystal that really has none."], "caution": "The crystal's structure or ground state is in some doubt; see the notes after the results.", "structure": {"cell": {"a": 6.065, "c": 12.129}, "sites": [["Cu", "2a", 0, 0, 0], ["Cu", "2c", 0, 0.5, 0.25], ["Fe", "2b", 0, 0, 0.5], ["In", "2d", 0, 0.5, 0.75], ["Te", "8g", 0.2345, 0.2702, 0.382]], "relaxed_in": "r²SCAN+rVV10", "starting_structure": "a calculated one from the Alexandria database"}, "values": {"is_altermagnet": false, "largest_spin_moment_within_a_sphere_μB": 3.48}, "ground_state": {"method": "r²SCAN+rVV10", "program": "dft", "energy_above_hull_meV_per_atom": 56, "magnetic_order": "antiferromagnetic"}, "notes_on_the_results": {"notes": ["It isn't an altermagnet, since a translation takes one spin's atoms to the other's, which makes the two spins' bands the same at every k-point. None of the orders that were searched is one.", "The remaining notes are on the crystal's structure and ground state.", "Calculated moments can open a gap as narrow as this crystal's in one that is really a metal, as r²SCAN's do in TaSe₂, though a real gap may also be wider."]}}